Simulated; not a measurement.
{"formula": "BaCaCuTe3", "space_group": "Cmcm", "property": "plasma frequency and Fermi velocity", "method": {"name": "r²SCAN+rVV10", "program": "The DFT code and BoltzTraP2 26.3.1", "known_error": "In our tests on 28 metals, its plasma frequencies missed the measured ones by 13% in the median and were mostly too high, most of all in the magnets Fe and FeSn, at 1.7 and 2.6 times the measured."}, "notes": ["BoltzTraP2 interpolated the bands from 114 irreducible k-points. The sums over the Fermi surface are at 300 K, without spin–orbit coupling. The plasma frequency is Drude's, unscreened. All electrons are taken to have one mean free path λ, which isn't calculated. Correlations that make electrons heavier are left out."], "structure": {"cell": {"a": 4.481, "b": 14.134, "c": 11.829}, "sites": [["Ba", "4c", 0, 0.2533, 0.25], ["Ca", "4a", 0, 0, 0], ["Cu", "4c", 0, 0.5406, 0.25], ["Te", "4c", 0, 0.9447, 0.25], ["Te", "8f", 0, 0.3536, 0.5658]], "relaxed_in": "r²SCAN+rVV10", "starting_structure": "a calculated one from the Alexandria database"}, "values": {"plasma_frequency_eV": 1.92, "rms_fermi_velocity_1e5_m_per_s": 2.87, "resistivity_times_mean_free_path_1e-16_ohm_m2": 39.8, "lowest_plasma_frequency_eV": 1.19, "highest_plasma_frequency_eV": 2.58, "resistivity_times_mean_free_path_along_best_axis_1e-16_ohm_m2": 23.0, "resistivity_times_mean_free_path_along_worst_axis_1e-16_ohm_m2": 101}, "ground_state": {"method": "r²SCAN+rVV10", "program": "dft", "energy_above_hull_meV_per_atom": 70, "magnetic_order": "none"}, "notes_on_the_results": {"notes": ["The plasma frequency is 2.58 eV along a, 1.72 along b and 1.19 along c, with a root mean square of 1.92. On their own k-mesh, these sums have 0.53 states per eV and atom at the Fermi level.", "The resistivity times λ is 23.0 × 10⁻¹⁶ Ω m² along a, 45.2 along b and 101 along c, with a harmonic mean of 39.8."]}, "run_times": {"this_property": ["r²SCAN+rVV10 single point with band energies, 3 runs (12 atoms, 144 k-points): from 28 s (bands at 50 k-points) to 50 s (bands at 320 k-points) on 16 vCPUs (Intel Xeon), summing to 1.8 min.", "BoltzTraP2, band interpolation and Boltzmann transport, 2 runs (12 atoms, 7 bands): 2 s (114 irreducible k-points) and 3 s (50 irreducible k-points) on 4 vCPUs (AMD EPYC).", "Together these used 29 vCPU-minutes."]}}